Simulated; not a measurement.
{"formula": "Y3Al5O12", "space_group": "Ia-3d", "property": "pair of antisites", "of": {"defect": "Al and Y on each other's sites", "charge": 0}, "method": {"name": "r²SCAN supercell, relaxed in a fixed cell", "program": "dft", "known_error": "It wasn't checked against measurement; in seven tests a larger cell changed it by up to 0.34 eV, and may change it by more where the two atoms aren't neighbours or leave their sites."}, "notes": ["Two nearby atoms of unlike elements, from among Al and Y, were exchanged in a supercell of 80 atoms that repeats every 10.4 Å, and all atoms were relaxed in the fixed cell.", "Only the neutral defect was calculated, though in a crystal with a gap a charged one may cost less.", "An element's sites are numbered in the order in which the structure lists them.", "The remaining notes are on the crystal's structure and ground state.", "The gap in r²SCAN is typically 20 to 30% too narrow, by our tests."], "values": {"energy_to_exchange_two_nearby_atoms_eV": 3.63}, "structure": {"cell": {"a": 12.01}, "sites": [["Y", "24c", 0.125, 0, 0.25], ["Al", "16a", 0, 0, 0], ["Al", "24d", 0.375, 0, 0.25], ["O", "96h", 0.0307, 0.0504, 0.6489]], "relaxed_in": "r²SCAN", "starting_structure": "a measured one from the Crystallography Open Database"}, "ground_state": {"method": "r²SCAN", "program": "dft", "energy_above_hull_meV_per_atom": 0, "magnetic_order": "none"}, "notes_on_the_results": {"notes": ["The cheapest pair is Al1–Y (3.36 Å), whose exchange takes 3.63 eV.", "The mean distance to the atoms that were nearest to each site goes from 1.92 to 2.19 Å with Y on Al1's site and from 2.38 to 2.37 Å with Al on Y's site. The distances that shorten by 0.4 Å or more, to under 3.6 Å, are 2 Al–O from 2.44 to 1.88 Å, 1 Al–Al from 3.36 to 2.92 Å, 1 Al–Al from 3.68 to 3.05 Å, 1 Al–Al from 3.68 to 3.19 Å, 1 Al–O from 3.82 to 3.16 Å, 1 Al–O from 3.82 to 3.30 Å and 2 more, which may include new bonds. One Al atom moves by 0.8 Å.", "The crystal's gap in r²SCAN is 5.10 eV, and the swap leaves no level deep in it, and no free electrons or holes. Its filled levels lie up to about 0.3 eV above the valence band.", "A learned potential (PET-OMat) gave DFT its first guesses. It also pushed the atoms around this pair to look for other minima, and the lowest that it reached in that way led DFT to a higher form. Also relaxed: Al1–Y (3.36 Å) from a pushed guess, 0.11 eV higher; Al2–Y (3.00 Å), 1.08 eV higher."]}, "run_times": {"this_property": ["The learned potential PET-OMat, relaxations of a supercell with an antisite pair (80 atoms, 2 defect positions): 63 s on 16 vCPUs (Intel Xeon).", "r²SCAN relaxation in a fixed cell, 4 runs (80 atoms, 2×2×2 k-mesh): from 44 s to 77 s (both of those: 5 steps) on 16 vCPUs (AMD EPYC), summing to 4.0 min.", "r²SCAN single point, 9 runs (80 atoms): from 8 s (3×3×3 k-mesh) to 77 s (2×2×2 k-mesh, spin-polarised) on 16 vCPUs, summing to 6.4 min.", "r²SCAN single point (80 atoms, 2×2×2 k-mesh): 19 s on 4 vCPUs (AMD EPYC).", "Together these used 3.1 vCPU-hours.", "Its runs, timed or not, include those on the perfect crystal."]}}